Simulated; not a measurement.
{"what": "the S 2p, Si 2p and O 1s XPS lines at a defect", "defect": "a dangling bond on Si, backed by three Si (a centre of the Pb family)", "passivant": "SH", "place": "0.9 Å into the Si from interface 1, Si(001) under SiO₂", "stack": "SiO₂ on Si(001) (model 3)", "series": ["XPS lines: one dangling bond's passivants (at H106, a dangling bond on Si, backed by three Si (a centre of the Pb family)) in a stack of SiO₂ on Si(001) (model 3), by the passivant"], "model": "The clean cell has 208 atoms and is 10.9 × 10.9 Å in the plane. It repeats 18 Å of Si and 12 Å of amorphous SiO₂, with no vacuum. In the plane the Si has r²SCAN's lattice constant (a = 5.444 Å). The film is one small, fully bonded network of about 2.2 g/cm³, which stands in for the glass. The channel's atoms with one, two and three bonds to O number 2, 5 and 2 at interface 1, and 2, 5 and 0 at interface 2. The cell is one of 48 networks that were annealed by switching bonds under a model of springs, with six H atoms on chosen sorts of site. The learned potential PET-MAD relaxed the lowest, and r²SCAN chose among eight for a low energy, a clean gap, a small field in the channel and a usual density. The cell was aged until 47 anneals and pushes with PET-MAD proposed nothing that r²SCAN put 0.01 eV lower. r²SCAN then relaxed its atoms and its period. A real interface has many local structures, and this is only one. The disorder of so small a cell leaves a built-in field of about 0.5 V/nm in the film, in HSE06, which shifts its levels with depth.", "method": "XPS binding energies by ΔSCF in VASP 6.6.1, with plane waves to 420 eV and PAW potentials, in the screened hybrid HSE06, the meta-GGA r²SCAN and the GGA PBEsol, each self-consistent. A binding energy is the total energy with one core electron taken from one atom, less the ground state's, with the atoms held. The valence electrons relax about the hole. The hole is spherical and has no spin, and the other core electrons are frozen, so there are no multiplets, spin–orbit splittings, satellites or widths. The structures were relaxed beforehand in our DFT code's HSE06. The runs have the one k-point (¼, ¼, ¼). The electron leaves the cell, and the hole's periodic images are removed by this study's own solution of Komsa and Pasquarello's model, with the layers' calculated optical permittivities. That leaves a lone hole at its nearest interface, with the thick layer on each side going on for ever, and with any layer of under 8.5 Å between them as it is. No layer has free carriers. The defect has the lowest form that a search found near its site, from starts that were built by rule or proposed by learned potentials. It's named as it was built, and its bonds show what it became. Only a few of the added and near atoms have a hole. Most near ones were picked for a bond to an added atom or for the largest change of their potential in our DFT code, so they aren't typical. Each charge has the spin that a search for lower electronic states found in our DFT code, and keeps it with the hole. Of the charges that stayed at the defect, those given are up to three that HSE06 has lowest as the Fermi level crosses the gap of Si, with the one at its top, and the neutral one of a bare O vacancy. None under −4 was tried, and those over +4 only for some impurities and added protons. The defect's own images are removed by that model too, with static permittivities, and its cell is lined up with the clean stack at the far atoms. The PAW files are H, O, S_GW and Si_GW. VASP's warning from BRMIX comes once, as a charged cell's run starts from neutral atoms' densities, and is harmless there. Where mixing didn't settle, a run went on by direct minimisation, and any error from FEXCP is that first try's.", "known_errors": "Against measurements, this study's HSE06 values (r²SCAN's at metals) were off on average by 0.32 eV (28.4%) in 55 shifts of atoms at interfaces or defects (with the right sign in 50 of the 51 of 0.3 eV or more), 0.33 eV (12.1%) in 16 shifts between layers (with the right sign in 16 of the 16 of 0.3 eV or more) and 0.42 eV (42% of a typical shift of 1 eV) in 38 lines counted from another element's or from a metal's Fermi level. Our marks are 25% with nine right signs in ten for each of the first two groups, and 0.5 eV for the third. By those, the first misses. Without GeO₂'s values, whose miss led us to change Ge's PAW file, the first group was 0.29 eV (26.6%) off, and the first misses. 49 more measured values have no calculated one. A measured peak's assignment to a bonding is itself often inferred, and some were measured on another shell, as Ga's and Ge's 3d. Of the shifts in the first two groups, Si's 36 were 0.20 eV (10.8%) off; O's 12 were 0.50 eV (32.1%) off. As a test of the frozen core, HSE06's shifts between gas molecules were set against all-electron ΔSCF in PySCF: S 2p was, on average over 2 shifts, 0.52 eV (7%) too large; Si 2p was, on average over 5 shifts, 0.26 eV (12%) too large; O 1s was, on average over 15 shifts, 0.02 eV (1%) off. In r²SCAN, a cell of twice the area moved six shifts in three clean stacks by up to 0.04 eV (4% of a shift of 1 eV), and a 4 × 4 mesh of k-points by up to 0.01. A shift between two layers includes this model's interface dipole. Its error can only be judged from the band offsets, which have the functional's own error too. In our DFT code's HSE06 its barrier for holes from Si into amorphous SiO₂, as a mean over its interfaces, is 0.69 eV (15%) under the median of 4 laboratories' measurements. Over this study's defects the size checks average 0.02, 0.03 and 0.07 eV at charges 0, ±1 and ±2 (about 9, 3 and 6% of the initial-state changes), though far-reaching forms have none. At ±3 and ±4, where few have one, the correction for the defect's images averages 0.4 eV (25%). No higher charge has one, so those are the least sure. ", "conventions": "A shift is positive where the binding energy is higher, and counts from a layer's mean line in the clean stack: Si 2p from that of the Si and O 1s from that of the amorphous SiO₂. A mean line is that of the layer's regular inner atoms, with their mean initial state and the mean screening of up to three of them. A shift's initial-state part is that of the core's Kohn–Sham level in the ground state, and its final-state part is the rest, which comes from how the hole is screened. Each binding energy is calculated as a difference from the same line in a gas, and put on an absolute scale by the measured S 2p₃/₂ at 170.2 eV in H₂S (as given in Jolly, Lawrence Berkeley Laboratory report LBL-2565, 1974), Si 2p at 107.3 eV in SiH₄ (as given in Ozaki, arXiv:1607.05544, 2016) and O 1s at 539.9 eV in H₂O (as given in Huang, J. Chem. Theory Comput., 20, 7990, 2024). A shift uses no measured value. The valence edge of Si is its bulk's, at the layer's middle in the clean stack, in each functional's own bands, and a crystal's includes spin–orbit coupling. Its distance from this cell's last filled level is our DFT code's, with r²SCAN's for PBEsol. A measurement from the Fermi level is higher by that level's height over the edge. An IAO charge is an atom's charge in our DFT code's intrinsic atomic orbitals, in HSE06, without the hole. Atoms keep their numbers in the clean stack. A depth counts from the plane that divides two layers, which an interface's own atoms can lie on either side of. Both interfaces are Si(001) under SiO₂. Added atoms follow the last. A change is an atom's binding energy with the defect, less its own in the clean stack. Places in Å count from the defect's centre, with z across the layers.", "mean_lines_of_the_clean_stack": [{"line": "Si 2p", "layer": "Si", "inner_atoms": 72, "of_which_a_hole_counts_in_the_mean": 1, "shift_eV": "the zero", "Si 2p binding energy from the valence edge of Si, eV": {"HSE06": 99.15, "r²SCAN": 99.28, "PBEsol": 99.6}, "standard_deviation_of_their_initial_state_shifts_in_PBEsol_eV": 0.08, "slope_of_the_layer's_initial_state_shifts_along_z_in_PBEsol_eV_per_nm": -0.02, "part of the line that is screening by the other layers, in the continuum model, eV": 0.02}, {"line": "Si 2p", "layer": "amorphous SiO₂", "inner_atoms": 17, "of_which_a_hole_counts_in_the_mean": 3, "shift_eV": {"HSE06": 4.18, "r²SCAN": 4.29, "PBEsol": 3.9}, "Si 2p binding energy from the valence edge of Si, eV": {"HSE06": 103.33, "r²SCAN": 103.57, "PBEsol": 103.5}, "standard_deviation_of_their_initial_state_shifts_in_PBEsol_eV": 0.23, "slope_of_the_layer's_initial_state_shifts_along_z_in_PBEsol_eV_per_nm": 0.71, "part of the line that is screening by the other layers, in the continuum model, eV": -0.23}, {"line": "O 1s", "layer": "amorphous SiO₂", "inner_atoms": 27, "of_which_a_hole_counts_in_the_mean": 3, "shift_eV": "the zero", "O 1s binding energy from the valence edge of Si, eV": {"HSE06": 532.31, "r²SCAN": 532.62, "PBEsol": 532.79}, "standard_deviation_of_their_initial_state_shifts_in_PBEsol_eV": 0.16, "slope_of_the_layer's_initial_state_shifts_along_z_in_PBEsol_eV_per_nm": 0.71, "part of the line that is screening by the other layers, in the continuum model, eV": -0.23}], "the_same_atoms_in_the_clean_stack": [{"atom": "Si100", "place": "0.9 Å into the Si from interface 1", "bonds_angstrom": {"H106": 1.488, "Si105": 2.307, "Si92": 2.325, "Si93": 2.361}, "iao_charge": 0.04, "Si 2p shift, eV": {"HSE06": 0.0, "r²SCAN": 0.02, "PBEsol": -0.04}, "parts_of_PBEsol's_shift_eV": {"initial_state": -0.34, "final_state": 0.3}}, {"atom": "O172", "place": "3.0 Å into the amorphous SiO₂ from interface 1", "bonds_angstrom": {"Si135": 1.612, "Si127": 1.619}, "bond_angles_degrees": [138], "iao_charge": -0.92, "O 1s shift, eV": {"HSE06": -0.17, "r²SCAN": -0.18, "PBEsol": -0.17}, "parts_of_PBEsol's_shift_eV": {"initial_state": -0.1, "final_state": -0.07}}], "with_the_defect": [{"charge": "0", "net_spin_moment_mu_B": 0, "Fermi levels at which our DFT code's HSE06 has it lowest of the charges that stayed at the defect, in eV over the valence edge of Si where that layer comes nearest, in a gap of 1.13 eV": [0.0, 1.13], "place": "0.3 Å into the amorphous SiO₂ from interface 1", "new_bonds_angstrom": {"Si100–S209": 2.15, "S209–H210": 1.34}, "atoms_with_a_hole": [{"atom": "S209", "which": "added", "place": "0.5 Å into the amorphous SiO₂ from interface 1", "bonds_angstrom": {"H210": 1.343, "Si100": 2.145}, "bond_angles_degrees": [92], "iao_charge": -0.25, "S 2p₃/₂ binding energy from the valence edge of Si, eV": {"HSE06": 161.87, "r²SCAN": 162.14, "PBEsol": 162.28}}, {"atom": "Si100", "which": "bonded to the added S", "place": "0.9 Å into the Si from interface 1", "bonds_angstrom": {"S209": 2.145, "Si105": 2.296, "Si92": 2.32, "Si93": 2.363}, "iao_charge": 0.14, "Si 2p shift, eV": {"HSE06": 0.33, "r²SCAN": 0.34, "PBEsol": 0.28}, "parts_of_PBEsol's_shift_eV": {"initial_state": 0.04, "final_state": 0.24}, "change_eV": {"HSE06": 0.33, "r²SCAN": 0.32, "PBEsol": 0.31}, "parts_of_PBEsol's_change_eV": {"initial_state": 0.38, "final_state": -0.07}}, {"atom": "O172", "which": "3.6 Å from the defect's centre", "place": "3.0 Å into the amorphous SiO₂ from interface 1", "bonds_angstrom": {"Si135": 1.61, "Si127": 1.614}, "bond_angles_degrees": [140], "iao_charge": -0.92, "O 1s shift, eV": {"HSE06": -0.35, "r²SCAN": -0.36, "PBEsol": -0.34}, "parts_of_PBEsol's_shift_eV": {"initial_state": -0.19, "final_state": -0.15}, "change_eV": {"HSE06": -0.18, "r²SCAN": -0.18, "PBEsol": -0.17}, "parts_of_PBEsol's_change_eV": {"initial_state": -0.09, "final_state": -0.08}}], "near_atoms_angstrom": {"S209": [-0.31, 0.73, 0.25], "H210": [-0.63, -0.41, 0.89], "Si100": [0.94, -0.32, -1.14], "Si105": [2.35, -1.36, 0.35], "Si92": [-0.3, -1.69, -2.54], "O174": [2.9, -0.06, 1.21], "O200": [1.69, -2.36, 1.48], "O190": [-2.06, -2.63, 0.14], "Si93": [2.42, 1.07, -2.35], "O107": [-2.16, 2.03, -1.98], "O172": [1.56, 1.82, 2.74], "O192": [-2.47, 0.97, 2.66], "O197": [-2.97, 2.38, 0.5], "O108": [-0.86, 3.7, -0.8], "Si97": [-2.38, 3.13, -0.81], "Si117": [1.46, -2.2, 3.08], "Si131": [-3.4, -2.16, 0.9], "O204": [-2.94, -1.68, 2.38], "O196": [-4.06, -0.87, 0.17], "O183": [-0.07, -2.61, 3.41], "Si134": [-3.09, -0.38, 3.32]}, "PBEsol's initial-state changes of the near atoms' lines, with no hole, eV": {"Si100 2p": 0.38, "Si105 2p": -0.08, "Si92 2p": -0.04, "O174 1s": -0.02, "O200 1s": 0.01, "O190 1s": 0.06, "Si93 2p": 0.06, "O107 1s": -0.03, "O172 1s": -0.09, "O192 1s": 0.06, "O197 1s": -0.01, "O108 1s": 0.0, "Si97 2p": -0.01, "Si117 2p": -0.02, "Si131 2p": 0.04, "O204 1s": 0.05, "O196 1s": 0.03, "O183 1s": 0.01, "Si134 2p": 0.03}}], "agreement_of_the_functionals_on_the_changes": {"margin": 0.1, "all methods": {"on_each_atom's_sign": {"agree": 2, "disagree": 0}, "on_each_pair's_order": {"agree": 1, "disagree": 0}}, "r²SCAN against HSE06": {"on_each_atom's_sign": {"agree": 2, "disagree": 0}, "on_each_pair's_order": {"agree": 1, "disagree": 0}, "mean_difference": -0.005, "mean_absolute_difference_as_percent_of_the_mean_size": 2.0, "mean_absolute_difference_in_changes_between_atoms_as_percent_of_their_mean_size": 2.0}, "PBEsol against HSE06": {"on_each_atom's_sign": {"agree": 2, "disagree": 0}, "on_each_pair's_order": {"agree": 1, "disagree": 0}, "mean_difference": -0.005, "mean_absolute_difference_as_percent_of_the_mean_size": 5.9, "mean_absolute_difference_in_changes_between_atoms_as_percent_of_their_mean_size": 5.9}}, "median minutes for one hole on 32 CPUs, with each functional starting from the last one's orbitals": {"PBEsol": 2.3, "r²SCAN": 3.1, "HSE06": 11.5}, "run_times": ["single points of the ground state in VASP, in PBEsol, then r²SCAN, then HSE06, 2 runs (208 to 209 atoms): 1,337 to 1,495 s each on 32 vCPUs (AMD EPYC).", "single points with a core hole in VASP, in PBEsol, then r²SCAN, then HSE06, 12 runs (208 to 209 atoms): 867 to 1,314 s each on 32 vCPUs (AMD EPYC, Intel Xeon)."]}